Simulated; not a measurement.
{"formula": "La4YMg2", "space_group": "R-3m", "property": "Bader charges", "method": {"name": "r²SCAN, with Bader's analysis of the density", "program": "our DFT code", "known_error": "In our tests on over 100 crystals, our DFT code's and VASP's mean charges of an element differed by 0.01 e in the median, and by about 0.3 e at most, in perchlorates, where our DFT code's match a calculation with all the electrons."}, "notes": ["Sites are numbered by element in the order of the structure's list, and are given only where an element's atoms differ by 0.05 e or more.", "A Bader charge is not an oxidation state: in a salt it's usually smaller, and in an alloy it also counts how the atoms share the space.", "Our own script averages the atoms' charges, and gives any maximum of the density on a bond between two like atoms of a non-metal or metalloid to those atoms.", "Electrons between the atoms, as in an electride, count as an atom's unless the density has a maximum there."], "values": {"mean_charges_e": {"La": 0.23, "Y": 0.86, "Mg": -0.89}, "charges_of_unlike_sites_e": {"La1": -0.15, "La2": 0.62}, "mean_basin_volumes_Å3": {"La": 34.8, "Y": 28.2, "Mg": 33.5}}, "structure": {"cell": {"a": 5.637, "c": 25.542}, "sites": [["La", "6c", 0, 0, 0.1554], ["La", "6c", 0, 0, 0.4224], ["Y", "3a", 0, 0, 0], ["Mg", "6c", 0, 0, 0.2894]], "relaxed_in": "r²SCAN", "starting_structure": "a calculated one from the Alexandria database"}, "ground_state": {"method": "r²SCAN", "program": "our DFT code", "energy_above_hull_meV_per_atom": 61, "magnetic_order": "none"}, "run_times": {"this_property": ["Our DFT code, r²SCAN single point with Bader charges (7 atoms, 392 k-points): 15 s on 4 vCPUs (AMD EPYC)."]}}